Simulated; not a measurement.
{"formula": "CsTeF5", "space_group": "Pnma", "property": "Bader charges", "method": {"name": "r²SCAN, with Bader's analysis of the density", "program": "our DFT code", "known_error": "In our tests on over 100 crystals, our DFT code's and VASP's mean charges of an element differed by 0.01 e in the median, and by about 0.3 e at most, in perchlorates, where our DFT code's match a calculation with all the electrons."}, "notes": ["A Bader charge is not an oxidation state: in a salt it's usually smaller, and in an alloy it also counts how the atoms share the space.", "Our own script averages the atoms' charges, and gives any maximum of the density on a bond between two like atoms of a non-metal or metalloid to those atoms.", "The values leave out spin–orbit coupling.", "The remaining notes are on the crystal's structure and ground state.", "The gap of a halide in r²SCAN is typically 25 to 35% too narrow, by our tests."], "structure": {"cell": {"a": 10.187, "b": 6.659, "c": 8.269}, "sites": [["Cs", "4c", 0.1693, 0.25, 0.1344], ["Te", "4c", 0.069, 0.25, 0.6381], ["F", "4c", 0.2496, 0.25, 0.6937], ["F", "8d", 0.0702, 0.0382, 0.8071], ["F", "8d", 0.136, 0.0468, 0.4809]], "relaxed_in": "r²SCAN", "starting_structure": "a calculated one from the Materials Project"}, "values": {"mean_charges_e": {"Cs": 0.95, "Te": 2.76, "F": -0.74}, "mean_basin_volumes_Å3": {"Cs": 36.2, "Te": 15.9, "F": 16.4}}, "ground_state": {"method": "r²SCAN", "program": "our DFT code", "energy_above_hull_meV_per_atom": 0, "magnetic_order": "none"}, "notes_on_the_results": {"notes": ["The basins leave out 4% of the cell, where the density is under 0.001 electrons per bohr³."]}, "run_times": {"this_property": ["Our DFT code, r²SCAN single point with Bader charges (28 atoms, 72 k-points): 17 s on 16 vCPUs (AMD EPYC)."]}}